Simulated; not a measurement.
{"property": "charge levels of a point defect", "host": "β-Ga₂O₃", "formula": "Ga2O3", "space_group": "C2/m", "defect": "Fe on a site of Ga", "symbol": "Fe_Ga", "method": "The defects' values and the gaps are calculated by DFT, and not measured. The main ones are the hybrid HSE06's, with PBE0's and r²SCAN's beside them where those were obtained. The program is the DFT code, a plane-wave PAW code, at 420 eV, with one mean-value k-point in each supercell. In every functional the cell is held at r²SCAN's lattice, and the host's sites and the distances between them are r²SCAN's. At each charge r²SCAN relaxed many starts in the small cell (sites, bonds made or broken, spins and random moves), and the best of those in the main cell. HSE06 then relaxed the best few at the charges that might be stable, with further starts where a carrier might settle on one atom. PBE0, whose gap is wider, relaxed HSE06's lowest states again. Charged cells have Kumagai and Oba's correction (Phys. Rev. B 89, 195205), by our own code, with the static permittivity. Band edges are the perfect crystal's in the same functional, a hybrid's from a coarse mesh plus r²SCAN's change to a fine one, and they aren't shifted to the measured gap. As a check of the size, r²SCAN's lowest structures were relaxed again in the large cell. There is no spin–orbit coupling, dispersion term or vibrational energy. Each run's spin is collinear and fixed. Open shells with no net spin were tried only on dangling bonds in a covalent crystal, or where some moments had turned over by themselves. Holes on separate anions were mostly tried only with parallel spins, so their net spin is undecided.", "known_error": "Against 60 measured levels of pairs, most of them in Si and none a deep one in an oxide, this method's HSE06 missed by 0.09 eV on average and by at most 0.42, so close levels or spins may be in the wrong order, and 14 of the 60 came out metastable or at or beyond a band's edge. Against 18 measured binding energies HSE06 missed by 0.21 eV on average and by at most 0.74, nearly always binding too strongly. Other functionals' values weren't checked against measurements. Levels in wide-gap oxides and nitrides are probably less sure, since they move with the share of exact exchange. The large cell moved about 95% of r²SCAN's levels and bindings by 0.09 eV or less, though it tends to move a layered host's further. Searching 61 defects again, with three times the random moves, found a lower state in HSE06 for 5 of them, by 0.2 to 0.5 eV, and at 7 of 183 stable charges.", "definitions": "Each charge has the lowest sites, shape and spin that were found for it, so a level may join states on unlike sites. Levels are thermodynamic. Stable charges, structures and unlabelled values are HSE06's. A level at or just beyond an edge is of a localised state, and may lie inside the real gap, above all where HSE06's is too narrow. Another functional's values are for the same charges, from its own valence band, and may lie outside its own gap. They're left out where no such state was obtained in it, or its lowest isn't counted. A state isn't counted if a carrier has over 30% of its weight spread on the far half of the atoms, so shallow, hydrogen-like levels are missing, and such a donor or acceptor shows as charged across the gap. Nor is one in which the host breaks down at an extreme charge, by joining its anions with more holes than the parts bring or by further atoms leaving their sites, though most that have a milder charge's shape do count, as do most pairs with v_O at +2. Such states weren't searched in full. A state's energy is its cell's less the perfect cell's, with its electrons exchanged at the valence band's top and no reservoir for its atoms. Its nearest atoms are in Å from its middle. An atom's moment is the spin in its share of the cell, which can be a neighbour's dangling bond's. A small v is a vacancy.", "notes_with_values_in_HSE06_unless_they_name_another_method": ["Some of these results are doubtful; see the notes after them."], "band_gap_eV": {"HSE06": 4.18, "PBE0": 4.9, "r2SCAN": 3.03}, "stable_charges_in_HSE06": [1, 0, -1], "charge_transition_levels": [{"transition": "(+1/0)", "above_valence_band_eV": {"HSE06": 0.64, "PBE0": 1.02, "r2SCAN": 0.58, "r2SCAN_in_the_large_cell": 0.58}, "below_conduction_band_in_HSE06_eV": 3.54}, {"transition": "(0/-1)", "above_valence_band_eV": {"HSE06": 3.79, "PBE0": 4.17, "r2SCAN": 3.19, "r2SCAN_in_the_large_cell": 3.18}, "below_conduction_band_in_HSE06_eV": 0.39}], "states": [{"method": "HSE06", "charge": 1, "stable_for_fermi_levels_eV": [0.0, 0.64], "net_spin_μB": 4, "structure": "One Fe lies on a 6-fold site of Ga, with 6 O at 1.83 to 2.16 Å. Its largest moments, in μB, are 3.62 on Fe and 0.18 on O.", "energy_eV": {"HSE06": -695.6}, "of_which_Kumagai_Oba_correction_eV": 0.167, "nearest_atoms": ["Fe 0.00 0.00 0.00", "O 0.29 1.43 -1.11", "O -1.84 0.02 -0.32", "O 1.81 0.03 0.61", "O -0.18 -1.40 1.36", "O 0.34 -1.53 -1.19", "O -0.17 1.59 1.45"], "next_state_found": {"method": "HSE06", "higher_by_eV": {"HSE06": 0.03}, "net_spin_μB": 2, "structure": "One Fe lies on a 6-fold site of Ga, with 6 O at 1.85 to 1.97 Å. Its largest moments, in μB, are 2.00 on Fe."}}, {"method": "HSE06", "charge": 0, "stable_for_fermi_levels_eV": [0.64, 3.79], "net_spin_μB": 5, "structure": "One Fe lies on a 6-fold site of Ga, with 6 O at 1.95 to 2.12 Å. Its largest moments, in μB, are 4.30 on Fe, 0.14 on O, 0.14 on O and 0.11 on O.", "energy_eV": {"HSE06": -694.958}, "of_which_Kumagai_Oba_correction_eV": 0, "nearest_atoms": ["Fe 0.00 0.00 0.00", "O 0.35 -1.54 -1.15", "O 0.35 1.54 -1.15", "O -1.93 0.00 -0.31", "O 1.92 0.00 0.73", "O -0.15 1.55 1.45", "O -0.15 -1.55 1.45"], "next_state_found": {"method": "HSE06", "higher_by_eV": {"HSE06": 0.21}, "net_spin_μB": 5, "structure": "One Fe lies on a 4-fold site of Ga, with 4 O at 1.85 to 1.91 Å. Its largest moments, in μB, are 4.21 on Fe, 0.19 on O, 0.19 on O, 0.18 on O and 0.14 on O."}}, {"method": "HSE06", "charge": -1, "stable_for_fermi_levels_eV": [3.79, 4.18], "net_spin_μB": 4, "structure": "One Fe lies on a 6-fold site of Ga, with 6 O at 2.00 to 2.22 Å. Its largest moments, in μB, are 3.68 on Fe.", "energy_eV": {"HSE06": -691.163}, "of_which_Kumagai_Oba_correction_eV": 0.135, "nearest_atoms": ["Fe 0.00 0.00 0.00", "O -1.98 0.00 -0.34", "O 0.43 -1.65 -1.18", "O 0.43 1.65 -1.19", "O 1.96 0.00 0.77", "O -0.14 1.65 1.47", "O -0.14 -1.65 1.47"], "next_state_found": {"method": "HSE06", "higher_by_eV": {"HSE06": 0.32}, "net_spin_μB": 4, "structure": "One Fe lies on a 4-fold site of Ga, with 4 O at 1.90 to 1.99 Å. Its largest moments, in μB, are 3.65 on Fe."}}], "search": {"charges_tried": [-2, -1, 0, 1, 2, 3], "r2SCAN_relaxations_in_the_small_cell": 379, "r2SCAN_relaxations_in_the_main_cell": 30, "HSE06_relaxations": 20}, "host_crystal": {"lattice": "relaxed in r²SCAN", "primitive_cell_Å": ["0.0000 3.0389 0.0000", "-1.3883 0.0000 5.6397", "6.1273 -1.5195 0.0024"], "atoms_Å": ["Ga 0.7000 0.0000 1.6630", "Ga 4.0390 1.5195 3.9792", "Ga 3.9246 0.0000 1.0480", "Ga 0.8144 1.5195 4.5941", "O 1.1667 0.0000 3.4363", "O 3.5723 1.5195 2.2059", "O 2.0360 0.0000 0.3591", "O 2.7030 1.5195 5.2830", "O 5.0319 0.0000 4.2674", "O -0.2929 1.5195 1.3748"], "static_permittivity_in_r2SCAN_xx_yy_zz": [10.2, 10.4, 12.2], "supercells": {"small": {"atoms": 80, "nearest_image_Å": 9.5}, "main": {"atoms": 170, "nearest_image_Å": 12.6, "matrix": [[-2, -2, -1], [-4, 1, 0], [1, -1, -2]], "k_point": [0.23, -0.188, -0.083]}, "large": {"atoms": 340, "nearest_image_Å": 16.3}}}, "notes_on_the_results": {"notes_with_values_in_HSE06_unless_they_name_another_method": ["Fe_Ga(+1) has another spin within 0.1 eV, so its spin is undecided.", "In HSE06 the host traps a hole by itself, 0.24 eV from the band's edge, so a further one that a defect holds no more than 0.05 eV deeper isn't counted."]}, "run_times": ["search of many r²SCAN relaxations, four at a time, in the small cell, 6 runs (80 atoms): 1,207 to 2,778 s each on 16 vCPUs (AMD EPYC).", "r²SCAN relaxation, in the main cell, 31 runs: 52 to 402 s each on 8 vCPUs (AMD EPYC).", "HSE06 band edges, in the primitive cell (10 atoms): 16 s on 32 vCPUs (AMD EPYC).", "r²SCAN band edges, in the primitive cell, 2 runs (10 atoms): 4 to 44 s each on 32 vCPUs (AMD EPYC).", "HSE06 relaxation, in the main cell, 21 runs: 7 to 24 s each on one H100.", "r²SCAN relaxation, in the large cell: 58 s on 32 vCPUs (AMD EPYC).", "r²SCAN relaxation, in the large cell, 4 runs: 8 to 11 s each on one H100.", "PBE0 relaxation, in the main cell, 5 runs: 7 to 13 s each on one H100.", "PBE0 band edges, in the primitive cell (10 atoms): 13 s on 32 vCPUs (AMD EPYC)."]}